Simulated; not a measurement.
{"formula": "ScGeSbO6", "space_group": "P4_2nm", "property": "point defect", "of": {"defect": "Sb vacancy"}, "method": {"name": "r²SCAN supercell at one k-point, searched from several starting structures in PBEsol, corrected for its size, and set against HSE06's band edges", "program": "VASP 6.6.1, with our DFT code for the band edges and the permittivity, our DFT code for the search for higher spins, and pydefect 0.10.1 for the correction", "known_error": "This sort of defect wasn't checked systematically, but donors' levels deeper than 0.1 eV were 0.4 eV from measured ones on average, and anion vacancies' 0.6 eV, and localised holes were up to 0.8 eV too deep; formation energies were 0.5 eV off for Schottky and Frenkel pairs, nearly all in halides, and a like calculation of neutral oxygen vacancies was 0.8 eV off."}, "notes": ["Charges from +3 to −5 were calculated, in a supercell of 90 atoms whose images lie 10.3 Å apart. There, at one mean-value k-point, away from Γ, VASP relaxed 70 defect structures with PBEsol, and then, with r²SCAN, the best at each charge that the defect held. A relaxation stops, often at its first step in the second functional, once it is predicted to gain under 4 meV more in the first or 8 meV in the second, and that gain is counted. One that runs out of steps may have up to 50 meV left. The size correction (after Kumagai and Oba) uses a static permittivity of 12.4 to 14.9 by axis.", "O₂ is taken as no richer than at 1000 K and 1 bar, and all else is at 0 K.", "The remaining notes are on the crystal's structure and ground state.", "The gap in r²SCAN is typically 20 to 30% too narrow, by our tests."], "caution": "Some of these results are doubtful; see the notes after them.", "structure": {"cell": {"a": 4.631, "c": 9.16}, "sites": [["Sc", "2a", 0, 0, 0], ["Ge", "2a", 0, 0, 0.332], ["Sb", "2a", 0, 0, 0.6668], ["O", "4c", 0.184, 0.184, 0.4934], ["O", "4c", 0.1955, 0.1955, 0.1784], ["O", "4c", 0.2069, 0.2069, 0.8257]], "relaxed_in": "r²SCAN", "starting_structure": "a calculated one from the Alexandria database"}, "values": {"host_band_gap_eV": 3.79, "stable_charges": null, "transition_levels": [{"charges": "+3/+2", "above_valence_band_eV": 0.97, "below_conduction_band_eV": 2.82}, {"charges": "+2/+1", "above_valence_band_eV": null, "below_conduction_band_eV": null}, {"charges": "+1/0", "above_valence_band_eV": null, "below_conduction_band_eV": null}, {"charges": "0/-1", "above_valence_band_eV": null, "below_conduction_band_eV": null}, {"charges": "-1/-2", "above_valence_band_eV": 2.11, "below_conduction_band_eV": 1.68}, {"charges": "-2/-3", "above_valence_band_eV": null, "below_conduction_band_eV": null}, {"charges": "-3/-4", "above_valence_band_eV": null, "below_conduction_band_eV": null}, {"charges": "-4/-5", "above_valence_band_eV": null, "below_conduction_band_eV": null}], "formation_energy_with_fermi_level_at_valence_band_top_eV": {"+3": 5.55, "+2": 6.52, "+1": null, "0": null, "-1": 10.26, "-2": 12.37, "-3": null, "-4": null, "-5": null}, "formation_energy_with_fermi_level_in_mid_gap_eV": null, "growth_for_these_energies": {"favours_the_defect": "most", "chemical_potentials_from_elements_at_0_K_eV": {"Sb": -2.8}, "in_equilibrium_with": ["the phases into which the crystal would decompose, in its place", "O₂ gas at 1000 K and 1 bar", "solid GeO₂ from the Materials Project", "solid ScSbO₄ from OQMD", "solid Sc₂Ge₂O₇ from the Materials Project"]}, "opposite_growth": {"chemical_potentials_from_elements_at_0_K_eV": {"Sb": -0.47}, "in_equilibrium_with": ["the phases into which the crystal would decompose, in its place", "solid GeO₂ from the Materials Project", "solid ScSbO₄ from OQMD", "solid Sc₂Ge₂O₇ from the Materials Project", "solid Sb₂O₃ from the Materials Project"], "adds_to_formation_energy_eV": 2.33}, "unpaired_electrons": {"+3": 2, "+2": 1, "+1": null, "0": 1, "-1": 0, "-2": 1, "-3": 0, "-4": null, "-5": null}, "capture_of_a_carrier": {"charge_before": -2, "captures": "hole", "zero_phonon_line_eV": 2.11, "relaxation_energy_eV": null, "mean_phonon_energy_meV": null, "huang_rhys_factor": null, "classical_barrier_to_nonradiative_capture_eV": null, "emission_peak_if_radiative_eV": null, "emission_width_at_300_K_eV": null}}, "ground_state": {"method": "r²SCAN", "program": "our DFT code", "energy_above_hull_meV_per_atom": 48, "magnetic_order": "none"}, "notes_on_the_results": {"notes": ["Aligned by the mean electrostatic potential, HSE06's valence-band top lies 0.85 eV below r²SCAN's, and its conduction-band bottom 0.33 eV above r²SCAN's, whose gap is 2.61 eV with the supercell's settings. These values leave out spin–orbit coupling, which hardly changes the ground state's gap. Unless it is said below, a deep level stays put while those edges move, so its depth changes by that edge's shift.", "The charges' crossing (−2/−5) lies 2.39 eV above the valence-band top. At the level (−4/−5) the hole is localised on a single O (one with 1 Ge and 1 Sc neighbours). Its energy is taken from the orbital that it empties, in the distorted cell with that orbital filled, since r²SCAN would spread it out, and moves with the valence-band top from r²SCAN to HSE06.", "At a charge of −5, its 6 nearest O (at first 1.99 Å away) move about 0.2 Å outwards. At a charge of −2, with one unpaired electron and 68% of the atoms' spin on one O, one O atom nearby moves 1.6 Å, and then has 1 O at 1.37 Å. At a charge of −1, one O atom nearby moves 2.0 Å, into the empty site, and then has 2 O at 1.43 to 1.50 Å. At a charge of 0, with one unpaired electron and 69% of the atoms' spin on three O, one O atom nearby moves 1.9 Å, into the empty site, and then has 2 O at 1.41 Å. At a charge of +1, with two unpaired electrons and 77% of the atoms' spin on four O, one O atom nearby moves 1.9 Å, into the empty site, and then has 2 O at 1.37 Å. At a charge of −4 the defect has the localised hole. 77% of its orbital is on one O, with 7% on another O nearby. The first O's bond to Ge, of 1.74 Å, lengthens by 0.08 Å, and its bond to Sc, of 1.91 Å, lengthens by 0.16 Å.", "At a charge of −3 it or the atoms near it can rearrange, but the best such structure that was found seems to miss being stable by 0.12 eV (which isn't settled) where it comes nearest: one Sc atom nearby moves 1.1 Å towards the site, and then has 6 O at 2.00 to 2.30 Å, and two O have formed a bond of 1.46 Å.", "These energies put the crystal 36 meV per atom above its competing phases of other formulas, so it is taken as level with them, which narrows the chemical potentials' range or fixes them.", "Where a closed shell's last filled and first empty orbitals lay close in energy and were at least partly localised, our DFT code relaxed it in r²SCAN both without spin and as a triplet. For the charge of +3, where they lay 0.69 eV apart, the triplet was then relaxed in VASP too, and there it lies 0.45 eV lower than the closed shell, and so takes its place. For the charge of +1, where they lay 0.09 eV apart, the triplet was then relaxed in VASP too, and there it lies 0.54 eV lower than the closed shell, and so takes its place. No state with opposed spins and no net moment was sought.", "At a charge of −2 the defect can capture a hole from the valence-band top, which frees 2.11 eV. The energy that the atoms then give to phonons is uncertain, since before they move the captured carrier may lie partly in a band, so it isn't given, and nor is what follows from it. Any error in HSE06's gap passes into these energies. The hole is taken from its band's edge, though by this method it first traps itself in this crystal, by 0.27 eV, which would lower the zero-phonon line by as much.", "At a charge of −3 or above, the vacancy's holes can bond the anions around it in many ways. So further starting structures brought those anions together, or moved one towards the empty site. The most promising new structures, if any, were also relaxed in r²SCAN, and count where it finds them clearly lower. A still lower one isn't ruled out. At a charge of −5 the correction for the cell's size is 5.1 eV. It takes the charge as a point, and hasn't been tested here at so high a charge, so what rests on that state is less sure than usual.", "This method gives each carrier all of its band edge's move from r²SCAN to HSE06, or none of it, though a carrier may really take a part. Carriers that several atoms near the defect share are given none, which may leave the calculated state too low at a charge of +3, +1 and 0. So the energy at a charge of +1 or 0 turns on that, and isn't settled. That leaves the list of stable charges and the levels (+2/+1), (+1/0) and (0/−1) unsettled.", "The closed shell at a charge of −3 came out unstable beside a stable open one, from whose structure it wasn't started. So a lower form or spin of it may have been missed, and its energy and levels aren't settled. That charge may be the lowest in mid-gap, so the energy there isn't settled. With the Fermi level at the conduction-band bottom, Ge on Sb's site and a distant vacancy of Ge together seem to cost less, so there this vacancy may turn into such a pair. By this method a hole also traps itself in the perfect crystal, by 0.27 eV, so no more than the rest of its depth binds it to the defect.", "These numbers aren't settled, and are only for information. In mid-gap the formation energy came out at 8.36 eV.", "The size correction reaches 5.1 eV, so the energy at a charge of −3 and −5 is less sure. Its structure at a charge of +3 and +2 isn't described here, and may differ by bonds that are broken or made. Each charge's spin was chosen at a k-point that splits degenerate levels, and in PBEsol unless another came close there or a triplet was run as above, so a higher one may be the true one. Only the nearest neighbours are listed, so longer bonds may be left out. HSE06 often makes so wide a gap too narrow, by a few tenths of an eV or, in the widest, by over 2 eV, so levels may lie further from one edge or both than is given, and one just inside the true gap may be missed. The edges' error also passes into the formation energies of charged states, and of those with a shallow or localised carrier.", "Separate calculations, on this crystal or similar ones, suggest that, at a charge of +1, −4 or −5, the vacancy may have a lower structure than this search found. So the values that this is estimated to change most aren't given, and others may be off by some tenths of an eV. The other values and notes are for the structures that were found, which may persist behind a barrier that wasn't calculated.", "The remaining notes are on the crystal's structure and ground state.", "The crystal lies 48 meV per atom above another structure of this formula, one from our own calculations in space group P321."]}, "run_times": {"this_property": ["Our DFT code, r²SCAN single point (18 atoms, 75 k-points): 6 s on 4 vCPUs (AMD EPYC).", "Our DFT code, HSE06 single point (18 atoms, 75 k-points): 30 s on 16 vCPUs (AMD EPYC).", "Our DFT code, r²SCAN single point with band energies (18 atoms, 128 k-points, bands at 4 k-points): 9 s on 4 vCPUs (AMD EPYC).", "Our DFT code, r²SCAN DFPT Γ-point phonons, permittivity and Born charges with their ground state (18 atoms, 64 k-points, further k-points of its own for the field's response): 41 s on 16 vCPUs (AMD EPYC).", "pydefect, finite-size charge corrections, 92 runs: 1 to 4 s each on 4 vCPUs, summing to 3.3 min.", "Our DFT code, r²SCAN relaxation of a supercell's atoms, to compare its spins, 4 runs (89 atoms, 1 k-point): from 2.6 min (6 steps) to 6.8 min (spin-polarised, 9 steps) on 4 vCPUs (Intel Xeon), summing to 18 min.", "Its runs, timed or not, include those on the perfect crystal, and any on an element, but not those behind its hull of competing phases."]}}